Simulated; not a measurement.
{"formula": "Ti6MoFe5", "space_group": "Immm", "property": "orbital make-up of the electronic states", "method": {"name": "r²SCAN, with Löwdin's projections of the states", "program": "our DFT code", "known_error": "In our tests on 61 crystals, our DFT code and VASP agreed within 0.05 eV on a centre and 1 point on a share nine times in ten, but another choice of orbitals often changes a share by 10 to 60% of itself, and typically moves a centre by 0.1 eV, or by 0.3 for an early metal's d and 0.7 for a metal's p."}, "notes": ["Our DFT code projects the states on free atoms' orbitals, made orthogonal by Löwdin's method, and our own script averages over energy, so counts and shares are approximate.", "A shell's centre is the mean energy of the middle 80% of its filled states, over all its element's atoms, and its marks are the means around their 10% and 90% points. Its count includes its share of the bonds, so a formally empty shell has one too.", "Energies are from the Fermi level, and states are counted down to −12 eV, or −17 for Ti 3d and Mo 4d. A shell may have gaps between its marks, so its centre is a mean and needn't be a level. Weight in a distant band can pull a mark far out, and the centre too.", "Densities of states are of both spins, and are converged to about 5%, except beside narrow peaks and in dips. Those at the Fermi level are averaged over about 0.1 eV, so beside a steep edge they take in its tail.", "The rest of the states lies in shells that aren't named, such as most elements' outer s, or in no orbital, as between the atoms. Most metals' empty p shells aren't projected on, so their neighbours' counts and shares take in part of that weight.", "The remaining notes are on the crystal's structure and ground state.", "r²SCAN puts the magnetic metals Cr, Fe and Co too low in energy beside many of their compounds, so one that has been made can seem unstable, most of all where that element is among its competing phases.", "r²SCAN can give a metal moments that are too large, or that the real one lacks, and can choose the wrong order."], "structure": {"cell": {"a": 4.247, "b": 6.059, "c": 12.732}, "sites": [["Ti", "4g", 0, 0.2557, 0], ["Ti", "8l", 0, 0.2469, 0.3311], ["Mo", "2b", 0, 0.5, 0.5], ["Fe", "2c", 0.5, 0.5, 0], ["Fe", "4i", 0, 0, 0.1681], ["Fe", "4j", 0.5, 0, 0.3326]], "relaxed_in": "r²SCAN", "starting_structure": "a guess, made by putting other elements into a known structure and scaling its cell"}, "values": {"filled_shells": {"Ti 3d": {"electrons_per_atom": 2.9, "centre_eV": -1.85, "lower_mark_eV": -3.5, "upper_mark_eV": -0.5}, "Mo 4d": {"electrons_per_atom": 5.6, "centre_eV": -1.8, "lower_mark_eV": -3.6, "upper_mark_eV": -0.5}, "Fe 3d": {"electrons_per_atom": 6.9, "centre_eV": -1.9, "lower_mark_eV": -3.2, "upper_mark_eV": -0.6}}, "states_at_the_fermi_level_per_eV_per_atom": 0.56, "mean_states_per_eV_per_atom_in_ranges_from_the_fermi_level": {"−1.5 to 0 eV": 1.36, "−0.3 to 0 eV": 0.79, "0 to 0.3 eV": 0.58, "0 to 1.5 eV": 0.69}, "shares_at_the_fermi_level_percent": {"Fe 3d": 44, "Ti 3d": 29, "Mo 4d": 8, "the rest": 19}, "states_at_the_fermi_level_per_eV_per_atom_of_its_element": {"Ti 3d": 0.32, "Mo 4d": 0.51, "Fe 3d": 0.59}}, "ground_state": {"method": "r²SCAN", "program": "our DFT code", "energy_above_hull_meV_per_atom": 52, "magnetic_order": "ferrimagnetic"}, "notes_on_the_results": {"notes": ["Within 1.5 eV of the Fermi level the density of states, per eV and atom and averaged over about 0.1 eV, is highest (1.82) at the lower end of that range. Within 1.5 eV of the Fermi level it is lowest (0.46) at +0.75 eV."]}, "run_times": {"this_property": ["Our DFT code, r²SCAN single point with density of states (12 atoms, 9×9×9 k-mesh, 16×16×16 k-mesh for the density of states, spin-polarised): 3.7 min on 16 vCPUs (Intel Xeon)."]}}